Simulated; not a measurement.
{"formula": "CaPd3Ge", "space_group": "P4mm", "property": "plasma frequency and Fermi velocity", "method": {"name": "r²SCAN", "program": "The DFT code and BoltzTraP2 26.3.1", "known_error": "In our tests on 28 metals, its plasma frequencies missed the measured ones by 13% in the median and were mostly too high, most of all in the magnets Fe and FeSn, at 1.7 and 2.6 times the measured."}, "notes": ["BoltzTraP2 interpolated the bands from 205 irreducible k-points. The sums over the Fermi surface are at 300 K, without spin–orbit coupling. The plasma frequency is Drude's, unscreened. All electrons are taken to have one mean free path λ, which isn't calculated. Correlations that make electrons heavier are left out."], "values": {"plasma_frequency_eV": 4.42, "rms_fermi_velocity_1e5_m_per_s": 7.82, "resistivity_times_mean_free_path_1e-16_ohm_m2": 20.8, "lowest_plasma_frequency_eV": 4.14, "highest_plasma_frequency_eV": 4.93, "resistivity_times_mean_free_path_along_best_axis_1e-16_ohm_m2": 17.1, "resistivity_times_mean_free_path_along_worst_axis_1e-16_ohm_m2": 23.4}, "structure": {"cell": {"a": 4.103, "c": 5.508}, "sites": [["Ca", "1a", 0, 0, 0], ["Pd", "1b", 0.5, 0.5, 0.1428], ["Pd", "2c", 0.5, 0, 0.4747], ["Ge", "1b", 0.5, 0.5, 0.7152]], "relaxed_in": "r²SCAN", "starting_structure": "a calculated one, made by putting other elements into a structure from the Materials Project or the Crystallography Open Database and relaxing it with the learned potential PET-OMat"}, "ground_state": {"method": "r²SCAN", "program": "dft", "energy_above_hull_meV_per_atom": 20, "magnetic_order": "none"}, "notes_on_the_results": {"notes": ["The plasma frequency is 4.14 eV in the ab plane and 4.93 along c, with a root mean square of 4.42. On their own k-mesh, these sums have 0.23 states per eV and atom at the Fermi level.", "The resistivity times λ is 23.4 × 10⁻¹⁶ Ω m² in the ab plane and 17.1 along c, with a harmonic mean of 20.8."]}, "run_times": {"this_property": ["r²SCAN single point with band energies, 3 runs (5 atoms, 490 k-points): from 15 s (bands at 205 k-points) to 35 s (bands at 320 k-points) on 4 vCPUs (AMD EPYC), summing to 67 s.", "BoltzTraP2, band interpolation and Boltzmann transport, 2 runs (5 atoms, 3 bands): 8 s (90 irreducible k-points) and 8 s (205 irreducible k-points) on 4 vCPUs (AMD EPYC).", "Together these used 5.5 vCPU-minutes."]}}